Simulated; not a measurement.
{"formula": "Ba2CaAl2As4", "space_group": "C2/m", "property": "point defect", "of": {"defect": "K on Ba's site"}, "method": {"name": "r²SCAN+rVV10 supercell at one k-point, searched from several starting structures in PBEsol, corrected for its size, and set against HSE06's band edges", "program": "VASP 6.6.1, with our DFT code for the band edges and the permittivity, and pydefect 0.10.1 for the correction", "known_error": "Twenty-four acceptors' levels were 0.26 eV from measured ones on average, and mostly too deep; formation energies were 0.5 eV off for Schottky and Frenkel pairs, nearly all in halides, and a like calculation of neutral oxygen vacancies was 0.8 eV off."}, "notes": ["Charges from +1 to −1 were calculated, in a supercell of 54 atoms whose images lie 11.0 Å apart. There, at one mean-value k-point, away from Γ, VASP relaxed eight defect structures with PBEsol, and then, with r²SCAN+rVV10, the best at each charge that the defect held. A relaxation stops, often at its first step in the second functional, once it is predicted to gain under 4 meV more in the first or 8 meV in the second, and that gain is counted. One that runs out of steps may have up to 50 meV left. The size correction (after Kumagai and Oba) uses a static permittivity of 15.1 to 17.9 by axis.", "Only the nearest neighbours are listed, so longer bonds may be left out."], "caution": "The crystal's structure or ground state is in some doubt; see the notes after the results.", "values": {"host_band_gap_eV": 0.84, "stable_charges": [0, -1], "transition_levels": [{"charges": "0/-1", "above_valence_band_eV": 0.04, "below_conduction_band_eV": 0.8, "kind": "shallow acceptor"}], "formation_energy_with_fermi_level_at_valence_band_top_eV": {"0": 0.32, "-1": 0.36}, "formation_energy_with_fermi_level_in_mid_gap_eV": -0.06, "growth_for_these_energies": {"favours_the_defect": "most", "chemical_potentials_from_elements_at_0_K_eV": {"K": -0.98, "Ba": -2.53}, "in_equilibrium_with": ["solid Ba₃Al₂As₄ from the Materials Project", "solid Ba₃Al₃As₅ from the Materials Project", "solid K₃Al₂As₃ from the Materials Project", "solid KBa₂As₅ from OQMD"]}}, "structure": {"cell": {"a": 15.914, "b": 4.129, "c": 7.767, "beta": 109.65}, "sites": [["Ba", "4i", 0.1235, 0, 0.5445], ["Ca", "2a", 0, 0, 0], ["Al", "4i", 0.3296, 0, 0.0231], ["As", "4i", 0.2106, 0, 0.181], ["As", "4i", 0.475, 0, 0.2502]], "relaxed_in": "r²SCAN+rVV10", "starting_structure": "a calculated one from the Alexandria database"}, "ground_state": {"method": "r²SCAN+rVV10", "program": "our DFT code", "energy_above_hull_meV_per_atom": 5, "magnetic_order": "none"}, "notes_on_the_results": {"notes": ["Aligned by the mean electrostatic potential, HSE06's valence-band top lies 0.21 eV below r²SCAN+rVV10's, and its conduction-band bottom 0.09 eV above r²SCAN+rVV10's, whose gap is 0.53 eV with the supercell's settings. Unless it is said below, a deep level stays put while those edges move, so its depth changes by that edge's shift.", "The level (0/−1) is shallow: no deeper state of its hole was found by a search that began in PBEsol, and a hydrogen-like model with a calculated band mass of 0.73 free-electron masses binds it by roughly 0.035 eV.", "At a charge of −1, it has 7 As at 3.42 to 3.47 Å, 3 Ba at 3.69 to 4.06 Å, 3 Al at 3.82 to 4.00 Å and 1 Ca at 3.98 Å, where Ba had 7 As at 3.31 to 3.54 Å, 3 Ba at 3.75 to 4.13 Å, 3 Al at 3.80 to 4.05 Å and 1 Ca at 4.02 Å.", "These energies put the crystal 5 meV per atom above its competing phases of other formulas, which is within the functional's error, so it is taken as level with them, which narrows the chemical potentials' range or fixes them.", "With the Fermi level less than 0.48 eV below the conduction-band bottom its energy is below zero, so it would form until it had pushed the Fermi level back.", "The remaining notes are on the crystal's structure and ground state.", "At its size, the gap in r²SCAN+rVV10 is typically 20 to 40% too narrow, by our tests, and can be under half the real one."]}, "run_times": {"this_property": ["Our DFT code, r²SCAN single point, 2 runs (9 atoms): 9 s (48 k-points) and 16 s (160 k-points) on 4 vCPUs (AMD EPYC).", "Our DFT code, r²SCAN single point with band energies (9 atoms, 96 k-points, bands at 178 k-points): 15 s on 16 vCPUs (AMD EPYC).", "Our DFT code, r²SCAN single point with band energies, 2 runs (9 atoms, 96 k-points): 19 s (bands at 32 k-points) and 19 s (bands at 26 k-points) on 4 vCPUs (AMD EPYC).", "Our DFT code, HSE06 single point with band energies (9 atoms, 80 k-points, bands at 2 k-points): 2.4 min on 16 vCPUs (AMD EPYC).", "Our DFT code, r²SCAN single point with band energies (9 atoms, 80 k-points, bands at 4 k-points): 10 s on 4 vCPUs (AMD EPYC).", "Our DFT code, r²SCAN DFPT Γ-point phonons, permittivity and Born charges with their ground state (9 atoms, 160 k-points, further k-points of its own for the field's response): 95 s on 16 vCPUs (AMD EPYC).", "pydefect, finite-size charge corrections, 7 runs: 2 s each on 4 vCPUs (Intel Xeon), summing to 14 s.", "Its runs, timed or not, include those on the perfect crystal, and any on an element, but not those behind its hull of competing phases."]}}